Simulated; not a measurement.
{"formula": "La2MnGaO6", "space_group": "P2_1/c", "property": "magnetic ordering temperature, exchange couplings and magnons", "method": {"name": "r²SCAN+U (U = 1.7 eV on Mn) fit to collinear orders' energies, with a classical Monte Carlo", "program": "The DFT code and UppASD 6.0.2", "known_error": "On oxides and fluorides with a U it was mostly too low, and came within a quarter of the measured ordering temperature for 7 of 9 in our first test but only 1 of 11 in a second, where it gave 0.1 to 2 times the measured one, and it was far too high for a ferromagnetic iodide."}, "notes": ["The couplings are from the energies of collinear orders, with the relaxed crystal held. 17 runs were made, in cells of up to 40 atoms. The k-meshes have 18 to 36 points.", "The Curie–Weiss temperature is much rougher than an ordering temperature, and can have the wrong sign where couplings compete.", "A coupling's neighbours are the number of such pairs that an atom of its first site has, on average.", "With the same couplings, quantum spins S would have mean-field and Curie–Weiss temperatures (S + 1)/S times as large as these classical ones.", "With a U the couplings and magnons may still be too strong. Classical spins order too low, which can hide that in the temperature.", "The remaining notes are on the crystal's structure and ground state.", "In our tests on oxides, the gap in r²SCAN with a U missed measured ones by 0.5 eV on average, and was about as often too wide as too narrow.", "r²SCAN+U can choose the wrong magnetic order, or give one to a crystal that really has none."], "caution": "Some of these results are doubtful; see the notes after them.", "values": {"curie_temperature_K": 12, "mean_field_temperature_K": 17, "curie_weiss_temperature_K": 17, "model_keeps_the_order": true, "magnon_bandwidth_meV": 4.6, "spin_wave_stiffness_meV_Å2": 8.1, "exchange_stiffness_pJ_per_m": 0.11, "mean_spins_with_what_they_induce_μB": {"Mn": 4.0}, "chief_couplings": [{"pair": "Mn–Mn", "distance_Å": 5.47, "neighbours": 2, "J_meV": -0.3}, {"pair": "Mn–Mn", "distance_Å": 5.47, "neighbours": 2, "J_meV": 0.21}, {"pair": "Mn–Mn", "distance_Å": 5.56, "neighbours": 4, "J_meV": 1.01}, {"pair": "Mn–Mn", "distance_Å": 5.63, "neighbours": 4, "J_meV": 0.14}]}, "structure": {"cell": {"a": 5.471, "b": 5.462, "c": 9.683, "beta": 123.35}, "sites": [["La", "4e", 0.2407, 0.0257, 0.7483], ["Mn", "2a", 0, 0, 0], ["Ga", "2d", 0.5, 0, 0.5], ["O", "4e", 0.1763, 0.2247, 0.4603], ["O", "4e", 0.2319, 0.717, 0.4582], ["O", "4e", 0.3406, 0.0111, 0.2659]], "relaxed_in": "r²SCAN+U (U = 1.7 eV on Mn)", "starting_structure": "a calculated one from the Materials Project"}, "ground_state": {"method": "r²SCAN+U", "program": "dft", "energy_above_hull_meV_per_atom": 15, "magnetic_order": "ferromagnetic"}, "notes_on_the_results": {"notes": ["They are fitted to E = −Σ J e·e over pairs of unit vectors, so a positive J favours parallel spins. There are 6 couplings, out to 8.1 Å, which take in those of longer bonds. Of the couplings, 2 are too small to tell from none, and taken as none. The fit has no separate term for one bond within that reach. The fit misses the energies by 0.11 meV per spin, where those energies span 4.7 meV per spin. So large a misfit could hide weak couplings that matter, so the results are rough.", "All of one atom's couplings add up to: Mn +4.43 meV.", "In the model this order is stable against every small turn, so no spiral, canting or other order lies lower.", "The magnons are from linear spin-wave theory without anisotropy. Their stiffness is the geometric mean of three principal values that run from 4.2 to 25 meV Å².", "The remaining notes are on the crystal's structure and ground state.", "The gap depends on the magnetic order: on the k-points of the final runs in r²SCAN+U, an order with opposed spins at +1.0 meV per Mn has a gap about 0.4 eV wider than the given order's."]}, "run_times": {"this_property": ["r²SCAN+U single point, 16 runs (spin-polarised): from 12 s (20 atoms, 36 k-points) to 32 s (40 atoms, 3×3×3 k-mesh) on 16 vCPUs (AMD EPYC), summing to 5.0 min.", "r²SCAN+U single point (20 atoms, 36 k-points, spin-polarised): 18 s on 4 vCPUs (AMD EPYC).", "UppASD, classical Heisenberg Monte Carlo temperature scan with the model's ground state and spin waves (2 spins and 12 couplings per cell, supercells of some thousands of spins): 16 s on 16 vCPUs (Intel Xeon).", "Together these used 85 vCPU-minutes."]}}